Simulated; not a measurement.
{"property": "migration barrier of a dopant or an impurity", "host": "In2O3", "host_structure": "bixbyite", "guest": "Co", "defect": "interstitial Co", "charge": 2, "unpaired_electrons": 3, "choice_of_charge": "A rough first look in r²SCAN tried the charges +3, +2, +1 and 0, and set aside 0, for which it had no lowest form that held its carriers. This one was taken as the lowest of the rest over part of the gap. It needn't be the stable one at a given Fermi level.", "definition": "The highest point of the lowest path that was found on which the guest can travel without end in at least one direction, counted from the defect's lowest form (a form is a relaxed local minimum), at a fixed charge and spin. As for diffusion in equilibrium, the path needn't pass through that form, though a guest that starts there has to get out of it first. The guest may take a host atom's site while that atom stays beside it (within 3.3 Å for the lowest form, unless the path has a lower one, and about 4.7 Å on the way, or 0.3 Å more in the larger cell). It leaves out the energy to form the defect, and any trapping at others.", "method": "Plane-wave PAW DFT in our DFT code, on the host's r²SCAN lattice, with the supercell fixed and all atoms free. Forms were relaxed from many starts and joined by climbing-image elastic bands, in r²SCAN at 420 eV, in 80 sites with one mean-value k-point. The search then went on from its low forms and hops in 320 sites with one mean-value k-point. In all it took 229 relaxations and 107 bands in r²SCAN. r²SCAN's barrier is from single points on the deciding structures, at 520 eV with 2×2×2 k-points. HSE06's adds to each of those the change from r²SCAN to HSE06 in the 80-site cell, where both relaxed the forms and the bands. HSE06 had no search of its own. The number of unpaired electrons was held, and a path on which it changes could be lower. A charged cell has a uniform background, and no correction, which would nearly cancel in a barrier. There is no zero-point, thermal, spin–orbit or added dispersion term.", "known_errors": "Against measured barriers of interstitials, r²SCAN missed 13 in covalent semiconductors, mostly silicon, by 0.11 eV on average (at worst 0.75 too low); 5 of H, Li and He in TiO₂, SnO₂ and In₂O₃ by 0.42 eV on average (at worst 1.15 too low); and 10 loosely measured ones, most in nitrides, by 0.43 eV on average (at worst 1.15 too low). HSE06 did about as well. None was of a halogen or in HfO₂, ZrO₂ or Al₂O₃, and a measured barrier can include trapping or be along a harder direction. The search can miss a lower form or path. A second one, with other random starts and twice the effort, moved 3 of 97 barriers by over 0.1 eV. VASP, on the same structures, came within 0.02 eV of 18 r²SCAN barriers of closed-shell defects in hosts with a gap, on average, and 0.11 at worst.", "migration_barrier_eV": {"r2SCAN": 0.72, "HSE06": 0.79}, "r2SCAN_barrier_is_for_travel": "in all three dimensions", "directions": {"about": "These are r²SCAN's as relaxed, and those by extent count from form A. Directions and planes are in the conventional cell, and stand for their equivalents, which together may span more dimensions than one path does. All but the lowest had a lighter search, and so are upper bounds.", "r2SCAN_barriers_by_extent_of_travel_eV": {"in all three dimensions": 0.73}}, "path": {"about": "Structures and energies here are r²SCAN's as relaxed, before the final single points, and energies count from form A. A letter stands for all of a form's copies by symmetry, and a hop may be taken either way. Up to five of the lowest forms are listed, with those on the path. Other atoms than those named may lie well off their sites.", "forms": {"A": {"r2SCAN_energy_eV": 0.0, "is": "Co between the sites. Nearest to the guest are 6 O at 2.07 to 2.28 Å."}, "B": {"r2SCAN_energy_eV": 0.13, "is": "Co between the sites. Nearest to the guest are 4 O at 1.92 to 2.03 Å."}, "C": {"r2SCAN_energy_eV": 0.14, "is": "Co between the sites. Nearest to the guest are 6 O at 2.14 Å."}, "D": {"r2SCAN_energy_eV": 1.05, "is": "Co 0.5 Å from a site of In, with a displaced In atom 2.7 Å from it. Nearest to the guest are 4 O at 1.94 to 2.18 Å."}}, "hops": [{"hop": 1, "between": ["A", "B"], "largest_moves": "Co by 2.1 Å", "r2SCAN_energies_along_it_eV": [0.0, 0.27, 0.73, 0.67, 0.26, 0.13], "is_the_highest": true, "its_moments_or_occupations_change_on_the_way": true}], "a_sequence_of_hops_that_repeats": [1, 1], "at_the_highest_saddle": "Nearest to the guest are 3 O at 1.84 to 1.88 Å."}, "other_spins_with_energies_over_this_lowest_form": [{"unpaired_electrons": 1, "lowest_form_eV": {"r2SCAN_in_the_smaller_cell": 0.41}, "top_of_its_path_eV": {"r2SCAN_in_the_smaller_cell": 1.27}}], "r2SCAN_as_relaxed_by_sites_in_the_supercell_eV": {"80": 0.68, "320": 0.73, "80, for the larger cell's form and saddle": 0.64}, "structures": {"about": "The cells are the host's r²SCAN ones. The atoms are those within 4.5 Å of the guest, in Å from it, as r²SCAN relaxed them. The saddle needn't lie beside the lowest form.", "space_group": "Ia-3 (206)", "conventional_cell_ang": [[10.157, 0.0, 0.0], [0.0, 10.157, 0.0], [0.0, 0.0, 10.157]], "supercell_ang": [[-10.157, 10.157, 10.157], [10.157, -10.157, 10.157], [10.157, 10.157, -10.157]], "lowest_form": ["Co 0.00 0.00 0.00", "O -2.06 0.10 -0.11", "O 0.13 -2.08 -0.09", "O 0.09 0.14 2.09", "O -0.24 0.11 -2.24", "O 2.25 -0.23 -0.10", "O 0.11 2.26 0.24", "In -1.49 -1.49 1.51", "In 1.44 -1.36 -1.77", "In 1.77 1.44 1.37", "In -1.36 1.79 -1.43", "O -2.63 -2.71 0.27", "O -0.25 -2.63 2.72", "O -2.72 -0.25 2.64", "O 2.52 0.17 -2.89", "O 0.17 2.90 -2.51", "O 2.89 2.52 -0.16", "In -1.23 -3.42 -1.31", "In -3.42 1.32 1.24", "In 1.32 -1.22 3.43", "O 0.14 -2.67 -2.87", "O 2.88 0.15 2.68", "O -2.67 2.89 -0.14", "In -3.78 -1.24 -0.96", "In 0.97 -3.78 1.26", "In -1.25 0.98 3.80", "In 0.98 1.33 -3.82", "In 3.83 0.98 -1.31", "In 1.33 3.84 -0.97", "In -1.23 -1.22 -3.82", "In 3.83 -1.22 1.24", "In -1.23 3.83 1.24", "O -2.63 -2.18 -2.47", "O 2.48 -2.62 2.19", "O -2.18 2.49 2.64"], "highest_saddle": ["Co 0.00 0.00 0.00", "O -1.63 0.77 0.36", "O 0.81 -1.59 0.54", "O 0.28 0.72 -1.71", "In 2.21 -0.81 -1.11", "In -0.83 -0.90 2.30", "In -0.68 2.50 -0.73", "O 0.64 0.66 2.78", "O -1.96 -2.06 0.95", "In -0.61 -2.90 -0.67", "O 3.04 0.27 0.49", "O 0.81 -2.06 -2.21", "O -1.98 -1.63 -1.82", "O 0.69 3.00 0.89", "In -3.21 -0.68 -0.34", "In -0.60 -0.68 -3.23", "In 2.23 1.86 1.86", "In -2.85 1.93 1.86", "O -2.15 0.36 3.25", "O 3.12 0.73 -2.28", "O 0.41 -2.12 3.39", "O 0.82 3.49 -1.90", "In 1.60 1.91 -3.22", "O -2.09 3.52 0.53", "In 1.62 -3.28 1.93", "O -1.99 3.07 -2.30", "O 0.38 -4.36 0.48", "O -4.33 0.76 0.90"]}, "warnings_in_any_run_including_those_set_aside": {"cutoff_below_recommended": "The cutoff of 420 eV is below the recommended 500 eV.", "changed_orbitals": "An atom's p, d or f electrons moved to other orbitals or atoms between two SCF runs.", "changed_spin": "The magnetic moment of an atom or the cell changed by 0.3 Bohr magnetons between two SCF runs.", "neb_electronic_states": "The barrier may be based on energies from two different electronic states.", "neb_end_point": "The first end point has a residual force of 0.146 eV/Å, so the barrier from this end point is underestimated.", "barrier_in_doubt": "The barrier may be inaccurate.", "lost_moment": "An atom or the cell lost its initial magnetic moment.", "band_order_not_read": "Two electronic states cross at the path's highest point."}, "run_times": ["a first look at one charge, with several r²SCAN relaxations side by side, in our DFT code (81 atoms): 703 s on 16 vCPUs (AMD EPYC).", "a stretch of the search, which is many r²SCAN relaxations and elastic bands, in our DFT code, 11 runs (81 atoms): 1,390 to 9,034 s each on 16 vCPUs (AMD EPYC, Intel Xeon).", "r²SCAN single point, in our DFT code, 6 runs (81 atoms): 25 to 57 s each on 16 vCPUs (AMD EPYC, Intel Xeon).", "a stretch of the search, which is many r²SCAN relaxations and elastic bands, in our DFT code, 2 runs (321 atoms): 2,918 to 6,191 s each on 32 vCPUs (AMD EPYC, Intel Xeon).", "r²SCAN single point, at the higher cutoff and on the finer mesh, in our DFT code, 4 runs (321 atoms): 716 to 1,159 s each on 32 vCPUs (AMD EPYC).", "relaxations in r²SCAN and then in HSE06, in our DFT code, 3 runs (81 atoms): 285 to 323 s each on 16 vCPUs (AMD EPYC).", "elastic bands in r²SCAN and then in HSE06, with their ends' relaxations, in our DFT code (81 atoms): 1,204 s on 16 vCPUs (AMD EPYC).", "HSE06 single point, in our DFT code (81 atoms): 146 s on 16 vCPUs (AMD EPYC)."]}